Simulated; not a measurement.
{"formula": "ZnGeAs2", "space_group": "I-42d", "property": "surface energy and band edges", "of": {"face": "(1 0 1)", "terminations": ["As, with Zn at 0.63 Å, As at 1.27 Å and Ge at 1.90 Å beneath it as cut", "Zn, with As at 0.64 Å and Ge at 1.27 Å beneath it as cut"]}, "method": {"name": "r²SCAN on a slab, with HSE06 for the band edges that are marked so", "program": "dft", "known_error": "We haven't tested such a face's values against measurement."}, "notes": ["The surface stress is rough: in our test on one face of a metal, it went from 0.8 to 1.9 N/m with the mesh and the thickness.", "The cut breaks 8.4 Zn–As (2.45 Å) and 2.8 Ge–As (2.44 Å) bonds per nm², for the two new faces together.", "The slab's two sides differ, so its energy and stress are their means, and any pair of numbers is in the order of the terminations.", "The slab is bare and stoichiometric. A learned potential (PET-OMat) chose its cut and starting positions, from which r²SCAN relaxed it, with its middle held. A reconstruction may have been missed."], "caution": "Some of these results are doubtful; see the notes after them.", "values": {"mean_surface_energy_J_per_m2": 0.89, "ionisation_energy_eV": null, "electron_affinity_eV": null, "mean_tensile_surface_stress_averaged_over_directions_N_per_m": 1.3, "outer_atoms_move_out_from_slab_middle_A": [{"As": -0.13}, {"Zn": -0.8}]}, "structure": {"cell": {"a": 5.672, "c": 11.203}, "sites": [["Zn", "4a", 0, 0, 0], ["Ge", "4b", 0, 0, 0.5], ["As", "8d", 0.2509, 0.25, 0.125]], "relaxed_in": "r²SCAN", "starting_structure": "a measured one from the Crystallography Open Database", "slab": {"atoms": 32, "thickness_A": 20.2, "surface_cell": {"a": 5.67, "b": 6.89, "gamma": 114.3}}}, "ground_state": {"method": "r²SCAN", "program": "dft", "energy_above_hull_meV_per_atom": 0, "magnetic_order": "none"}, "notes_on_the_results": {"notes": ["Once relaxed, the slab seems to have an electric field inside, which tilts its levels from one face to the other. So its levels are unreliable, and aren't given as values.", "The slab has no gap, because its faces have states of their own or charge passes between them. Moments or a larger reconstruction could open a gap and lower the energy.", "Another cut of this face gives 0.79 J/m², as the mean of its two sides.", "Another cut of this face gives 0.77 J/m².", "The remaining notes are on the crystal's structure and ground state.", "Only estimates put some other structures of this formula higher, so one may still be lower. They rest partly on a stored DFT result in the DFT code's r²SCAN+rVV10, shifted by a fit to the scale of the DFT code's r²SCAN, and partly on a structure that a learned potential relaxed, and DFT didn't.", "At its size, the gap in r²SCAN is typically 20 to 40% too narrow, by our tests, and can be under half the real one."]}, "run_times": {"this_property": ["The learned potential PET-OMat, screening and relaxations of candidate slabs, 3 runs (at most 128 atoms): from 63 s (1 face) to 3.5 min (13 faces) on 16 vCPUs, summing to 5.7 min.", "r²SCAN relaxation in a fixed cell, 11 runs (cell with vacuum): from 2.1 min (24 atoms, 16 k-points, 3 steps) to 42 min (48 atoms, 12 k-points, 17 steps) on 16 vCPUs, summing to 2.4 h.", "r²SCAN single point, 23 runs: from 11 s (24 atoms, 12 k-points, cell with vacuum) to 65 min (64 atoms, 48 k-points, cell with vacuum) on 16 vCPUs, summing to 2.3 h.", "r²SCAN single point, 7 runs: from 12 s (8 atoms, 175 k-points) to 94 s (8 atoms, 1,040 k-points) on 4 vCPUs (AMD EPYC), summing to 4.3 min.", "r²SCAN single point with band energies, 4 runs (cell with vacuum): from 4.4 min (40 atoms, 25 k-points, bands at 20 k-points) to 20 min (64 atoms, 15 k-points, bands at 18 k-points) on 16 vCPUs, summing to 47 min.", "r²SCAN single point with band energies, 2 runs (8 atoms, bands at 1 k-point): 4 s (75 k-points) and 6 s (5×5×5 k-mesh) on 4 vCPUs (AMD EPYC).", "HSE06 single point with band energies (8 atoms, 75 k-points, bands at 2 k-points): 97 s on 16 vCPUs (Intel Xeon).", "HSE06 single point, 4 runs (cell with vacuum): from 3.0 min (24 atoms, 9 k-points) to 1.8 h (48 atoms, 6 k-points) on 16 vCPUs, summing to 3.1 h.", "HSE06 single point (48 atoms, 6 k-points, cell with vacuum): 53 min on 32 vCPUs (Intel Xeon).", "Together these used 168 vCPU-hours.", "These runs were for 6 cuts of its faces together."]}}